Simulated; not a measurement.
{"formula": "Cm(OH)3", "space_group": "P6_3/m", "property": "band gap", "method": {"name": "HSE06, without phonons or spin–orbit coupling, but for the values that name the coupling", "program": "dft", "known_error": "We have no test on such magnets, and in our tests on four magnetic dioxides of actinides HSE06 missed the measured gap by 0.3 eV on average."}, "notes": ["Whether the gap is direct is judged in the zone of the magnetic cell, which is twice as large as the crystal's primitive cell and folds its bands.", "That is with the moments along c, and is only an estimate, since a magnet's band edges may be other states in the two methods.", "The remaining notes are on the crystal's structure and ground state.", "Nearly all the compounds of Cm from which the hull is built are copies of like elements' compounds, so a missing competing phase is likelier than usual.", "r²SCAN can choose the wrong magnetic order, or give one to a crystal that really has none."], "values": {"band_gap_eV": 4.88, "gap_type": "indirect", "least_direct_gap_eV": 5.08, "band_gap_with_spin_orbit_eV": 4.29}, "structure": {"cell": {"a": 6.418, "c": 3.703}, "sites": [["Cm", "2c", "1/3", "2/3", 0.25], ["O", "6h", 0.3927, 0.082, 0.25], ["H", "6h", 0.2744, 0.1325, 0.25]], "relaxed_in": "r²SCAN", "starting_structure": "a guess, made by putting other elements into another crystal's structure, with its cell estimated from like compounds, by learned potentials and a fit to DFT's volumes"}, "ground_state": {"method": "r²SCAN", "program": "dft", "energy_above_hull_meV_per_atom": 0, "band_gap_eV": 3.4, "band_gap_with_spin_orbit_eV": 2.81, "magnetic_order": "antiferromagnetic"}, "notes_on_the_results": {"notes": ["The gap with spin–orbit coupling is HSE06's, less the 0.59 eV that the coupling takes from the gap in r²SCAN on this structure."]}, "run_times": {"this_property": ["HSE06 single point with band energies (28 atoms, 24 k-points, bands at 7 k-points, spin-polarised): 5.6 min on 16 vCPUs (Intel Xeon)."]}}